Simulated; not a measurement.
{"formula": "Ca3Pt2", "space_group": "P-3m1", "property": "orbital make-up of the electronic states", "method": {"name": "r²SCAN, with Löwdin's projections of the states", "program": "our DFT code", "known_error": "In our tests on 61 crystals, our DFT code and VASP agreed within 0.05 eV on a centre and 1 point on a share nine times in ten, but another choice of orbitals often changes a share by 10 to 60% of itself, and typically moves a centre by 0.1 eV, or by 0.3 for an early metal's d and 0.7 for a metal's p."}, "notes": ["Our DFT code projects the states on free atoms' orbitals, made orthogonal by Löwdin's method, and our own script averages over energy, so counts and shares are approximate.", "A shell's centre is the mean energy of the middle 80% of its filled states, over all its element's atoms, and its marks are the means around their 10% and 90% points. Its count includes its share of the bonds, so a formally empty shell has one too.", "Energies are from the Fermi level, and states are counted down to −12 eV. A shell may have gaps between its marks, so its centre is a mean and needn't be a level. Weight in a distant band can pull a mark far out, and the centre too.", "Densities of states are of both spins, and are converged to about 5%, except beside narrow peaks and in dips. Those at the Fermi level are averaged over about 0.1 eV, so beside a steep edge they take in its tail.", "The empty d shell of Ca is projected on for the shares, and not for the counts.", "The d shell of Ca is wide enough to take in part of the neighbours' states, so its weight at the Fermi level can be too high.", "These states are calculated without spin–orbit coupling, which would split Pt 5d."], "caution": "Some of these results are doubtful; see the notes after them.", "values": {"filled_shells": {"Pt 5d": {"electrons_per_atom": 9.5, "centre_eV": -2.84, "lower_mark_eV": -3.5, "upper_mark_eV": -2.2}}, "states_at_the_fermi_level_per_eV_per_atom": 0.36, "mean_states_per_eV_per_atom_in_ranges_from_the_fermi_level": {"−1.5 to 0 eV": 0.27, "−0.3 to 0 eV": 0.41, "0 to 0.3 eV": 0.32, "0 to 1.5 eV": 0.54}, "shares_at_the_fermi_level_percent": {"Ca 3d": 43, "Pt 5d": 9, "the rest": 48}, "states_at_the_fermi_level_per_eV_per_atom_of_its_element": {"Ca 3d": 0.26, "Pt 5d": 0.079}}, "structure": {"cell": {"a": 4.898, "c": 6.015}, "sites": [["Ca", "1a", 0, 0, 0], ["Ca", "2d", "1/3", "2/3", 0.3337], ["Pt", "2d", "1/3", "2/3", 0.8356]], "relaxed_in": "r²SCAN", "starting_structure": "a calculated one from the Alexandria database"}, "ground_state": {"method": "r²SCAN", "program": "our DFT code", "energy_above_hull_meV_per_atom": 41, "magnetic_order": "none"}, "notes_on_the_results": {"notes": ["Within 1.5 eV of the Fermi level the density of states, per eV and atom and averaged over about 0.1 eV, is highest (0.93) at +0.75 eV. It stays above half of that from +0.53 to +1.38 eV. Unaveraged, it is under 0.002, as in a gap or a very light band, from about −1.88 to −1.43 eV.", "The rest of the states lies in shells that aren't named, such as most elements' outer s, or in no orbital, as between the atoms. At the Fermi level it is so large that the named shells are a poor description. Most metals' empty p shells aren't projected on, so their neighbours' counts and shares take in part of that weight.", "The remaining notes are on the crystal's structure and ground state.", "The crystal lies 41 meV per atom above another structure of this formula, one from the Materials Project in space group R-3."]}, "run_times": {"this_property": ["Our DFT code, r²SCAN single point with density of states, 2 runs (5 atoms, 486 k-points, 2,816-point k-mesh for the density of states): 26 s each on 4 vCPUs (Intel Xeon).", "Of these, the runs added for the analysis of the shells (methods run: r²SCAN) used 1.7 vCPU-minutes.", "Of these, the runs added for the analysis of the Fermi level (methods run: r²SCAN) used 1.7 vCPU-minutes.", "A calculation may also rest on runs that weren't added for it."]}}